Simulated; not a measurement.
{"material": "amorphous SiO₂/largely crystalline HfO₂ with an oxide layer of 75% Tl and 25% Al", "family": "dipole layers between amorphous silica and largely crystalline hafnia", "design": {"dopant": "Al", "codopant": "Tl", "share": 75}, "added_cations_1e14_per_cm2": {"Al": 1.81, "Tl": 5.44}, "method": "Learned potentials made this structure. NEP89 quenched the two films, and PET-MAD relaxed them, and then, with every mass set to 25 u, melted the middle of the stack at 5000 K, held it at 3200 K for 4.5 ps, cooled it to 1400 K in 9 ps and then to 100 K, and relaxed it. r²SCAN at 500 eV (PAW, Γ point, dipole correction) then relaxed it for up to 12 steps, towards 0.12 eV/Å. Atoms tagged 0 stayed where the potentials put them, and those tagged 2 moved as one body. The undoped stacks' and crystalline oxides' values were calculated beforehand in the DFT code, with the same PAW files. A threshold shift is the vacuum step of a blank, which is the same stack with a layer of HfO₂, less this stack's.", "check_against_measurements": "This method missed its check: for six elements, differences between mean shifts were 0.32 V off, where 0.25 was allowed and predicting no change gives 0.44. That supports a large change's direction, and not its size. The other quantities are unchecked. Measured with Al alone, in other stacks: +40 mV for each 10¹⁴/cm² (Suarez-Segovia et al., IEEE Electron Device Letters), and +0.12 V for 0.56 nm of its oxide (Zheng et al., IEEE Transactions on Electron Devices, 2022). No measured shift was compared for Tl.", "limits": "There is no silicon channel, gate metal or fixed charge, and the layer was put at the interface by hand. The potentials have no explicit long-range electrostatics. PET-MAD's energies favour large dipoles more than r²SCAN's do, so it probably exaggerates differences between layers. The slab's free faces can set its gap. The melt's height is fixed by an assumed volume for each oxide, which the added thickness mostly repeats.", "note": "This is one small glass. Its step scatters from glass to glass by 0.6 to 1.2 V, depending on the layer, so only the mean of many is a prediction. A state's shares are as the DFT code divides it among the atoms, and another division would give other shares.", "zero_of_the_shifts": "The blank only adds HfO₂ to HfO₂, which should shift nothing, yet its vacuum step lies 0.26 ± 0.05 V from that of the stack with no layer, for an unknown cause. So the zero of these shifts is unsure by about that much, and those from the blank were mostly more negative than the measured ones.", "threshold_shift_of_all_cells_V": {"mean": -1.077, "standard_error": 0.091, "cells": 123, "mean_from_the_stack_with_no_layer": -0.815}, "r2SCAN": {"vacuum_step_hafnia_less_silica_eV": -0.61, "slab_gap_eV": 3.102, "highest_filled_state_shares": {"O": 0.94, "Si": 0.0, "Hf": 0.05, "Tl": 0.01, "Al": 0.0}, "lowest_empty_state_shares": {"O": 0.26, "Si": 0.01, "Hf": 0.02, "Tl": 0.71, "Al": 0.0}, "threshold_shift_V": -0.396, "largest_force_left_eV_per_angstrom": 0.106, "dopants": {"Al": {"effective_coordination_number": 3.97, "oxygen_bond_angstrom": 1.761, "share_of_its_oxygens_on_Si": 0.43, "share_of_its_oxygens_on_Hf": 0.57}, "Tl": {"effective_coordination_number": 3.13, "oxygen_bond_angstrom": 2.607, "share_of_its_oxygens_on_Si": 0.5, "share_of_its_oxygens_on_Hf": 0.5}}, "Si_O_Si_bridges": 46, "oxygens_on_one_Si": 5, "O_O_bonds": 0}, "structure_from_the_learned_potentials": {"cell_angstrom": [10.5, 10.5, 29.0], "elements": "O Si O Si O O O O O O Si O Si O O O O Si O Si O O O Si O O Si O O O O Si Si Si O O Si O Si O O O O O O O Si Si Si O Si O Si Si O Si O O O O Si O Si Si O O O O O O Si O O Hf O O Hf Hf Hf Hf O Hf O O Hf O Hf Hf Hf Hf O Hf O O O Hf O O Hf Hf O O O O O O O O O O O Hf Hf O O O O O Hf O Hf Hf O Hf Hf O O O Hf O O O O O O O Hf O O O O O O O O Tl O Tl Tl O Tl Tl O O O Tl Al Al", "tags": "01110011101001001010010001100110000011100011000111010000011110111111101121121222211212222111122112211222212212121121222121121112222112111112121111111111111111", "positions_angstrom": [[3.092, 1.121, 7.648], [10.037, 8.501, 11.635], [4.949, 6.631, 10.007], [4.565, 7.431, 11.394], [2.183, 6.984, 5.857], [3.866, 6.94, 7.898], [1.849, 2.449, 9.326], [10.306, 7.47, 10.366], [2.945, 0.837, 11.8], [9.058, 6.115, 8.566], [2.375, 9.905, 11.148], [5.565, 9.463, 7.49], [1.804, 0.98, 8.614], [0.438, 4.788, 9.771], [3.583, 2.873, 5.834], [0.832, 9.074, 6.496], [9.934, 2.33, 9.97], [8.568, 6.41, 7.056], [2.068, 10.23, 9.586], [7.041, 9.083, 8.051], [3.903, 4.361, 8.131], [10.142, 5.965, 14.562], [1.005, 6.893, 8.169], [4.42, 4.039, 6.617], [9.868, 6.897, 6.166], [5.847, 7.994, 12.21], [7.734, 10.235, 10.674], [9.535, 0.22, 5.487], [8.294, 2.97, 8.117], [1.106, 2.907, 11.728], [3.504, 8.698, 11.23], [8.001, 0.454, 6.02], [0.483, 0.132, 6.222], [3.167, 1.306, 6.043], [6.786, 10.088, 5.282], [8.024, 4.979, 6.433], [2.98, 5.051, 11.905], [7.224, 5.871, 11.715], [8.09, 4.558, 12.101], [7.524, 7.674, 7.298], [7.779, 2.079, 5.842], [0.487, 0.898, 7.669], [7.076, 9.094, 9.658], [9.642, 5.056, 12.176], [7.997, 10.326, 7.549], [5.934, 3.531, 6.824], [3.774, 6.914, 6.253], [8.394, 2.537, 9.673], [2.363, 2.25, 12.527], [0.985, 9.581, 11.885], [7.532, 3.424, 6.765], [3.976, 6.249, 12.375], [3.947, 5.738, 9.004], [5.308, 9.598, 5.893], [4.627, 8.132, 5.542], [0.841, 7.464, 6.645], [4.285, 0.281, 5.475], [7.65, 1.128, 9.785], [2.031, 1.875, 14.035], [9.282, 9.848, 10.936], [0.725, 3.24, 10.188], [4.343, 5.45, 5.789], [10.482, 6.296, 9.297], [7.211, 7.187, 12.665], [7.817, 3.53, 10.846], [1.634, 5.31, 12.754], [3.474, 3.51, 12.313], [2.945, 5.211, 10.256], [0.333, 7.536, 12.754], [1.712, 0.873, 5.411], [0.175, 5.973, 13.069], [7.648, 4.045, 13.577], [3.834, 2.983, 21.711], [6.504, 8.307, 18.496], [2.682, 1.19, 20.074], [9.035, 8.229, 23.666], [1.289, 8.246, 18.434], [10.332, 2.978, 23.294], [2.42, 8.23, 22.193], [5.084, 2.978, 23.295], [6.555, 9.978, 21.903], [6.624, 1.16, 18.503], [7.066, 6.74, 14.222], [9.084, 6.477, 21.708], [9.268, 9.949, 19.589], [9.034, 1.231, 23.665], [10.331, 6.478, 23.293], [10.333, 9.977, 23.294], [7.669, 1.228, 22.19], [1.499, 4.504, 18.297], [2.65, 8.248, 20.022], [4.17, 3.042, 19.552], [0.224, 2.748, 18.065], [9.084, 9.977, 21.708], [3.786, 8.231, 23.669], [6.805, 4.544, 17.892], [8.498, 4.941, 16.324], [3.785, 4.735, 23.67], [2.419, 4.731, 22.194], [3.997, 6.535, 19.484], [2.387, 6.456, 18.164], [0.976, 4.728, 23.716], [3.785, 1.232, 23.668], [9.035, 4.73, 23.666], [1.306, 6.48, 21.905], [7.961, 2.808, 18.049], [9.085, 2.979, 21.707], [6.228, 8.228, 23.714], [10.429, 4.823, 19.519], [6.557, 2.978, 21.905], [2.602, 9.938, 18.088], [5.083, 9.978, 23.295], [1.355, 1.123, 18.559], [5.198, 8.276, 20.005], [6.227, 1.228, 23.716], [10.257, 6.927, 17.627], [1.306, 2.979, 21.906], [1.306, 9.98, 21.906], [7.67, 4.728, 22.19], [7.93, 1.216, 20.068], [2.418, 1.23, 22.194], [9.13, 6.481, 19.512], [10.424, 8.171, 19.864], [7.669, 8.229, 22.191], [4.015, 9.985, 19.59], [2.789, 4.678, 20.031], [5.2, 1.247, 19.931], [3.834, 9.98, 21.71], [5.082, 6.478, 23.294], [6.555, 6.478, 21.903], [3.835, 6.481, 21.71], [5.975, 4.805, 16.04], [7.923, 8.25, 20.061], [0.977, 8.229, 23.718], [10.432, 1.165, 19.973], [5.48, 2.763, 17.898], [9.302, 2.975, 19.576], [5.227, 4.842, 19.287], [0.96, 4.72, 16.433], [0.977, 1.228, 23.718], [7.545, 6.52, 18.222], [6.227, 4.727, 23.716], [7.858, 9.966, 18.112], [5.38, 10.047, 18.032], [6.763, 0.138, 11.884], [4.24, 6.678, 15.553], [7.97, 4.66, 19.97], [1.3, 10.012, 14.459], [10.097, 2.79, 15.372], [8.489, 8.134, 12.422], [6.777, 10.177, 14.078], [4.125, 2.897, 15.637], [4.996, 7.136, 17.789], [0.147, 9.999, 18.024], [2.756, 2.851, 18.083], [5.174, 1.808, 10.499], [10.068, 5.778, 16.264], [7.352, 5.147, 14.954]]}, "structure_after_r2SCAN": {"cell_angstrom": [10.5, 10.5, 29.0], "elements": "O Si O Si O O O O O O Si O Si O O O O Si O Si O O O Si O O Si O O O O Si Si Si O O Si O Si O O O O O O O Si Si Si O Si O Si Si O Si O O O O Si O Si Si O O O O O O Si O O Hf O O Hf Hf Hf Hf O Hf O O Hf O Hf Hf Hf Hf O Hf O O O Hf O O Hf Hf O O O O O O O O O O O Hf Hf O O O O O Hf O Hf Hf O Hf Hf O O O Hf O O O O O O O Hf O O O O O O O O Tl O Tl Tl O Tl Tl O O O Tl Al Al", "tags": "01110011101001001010010001100110000011100011000111010000011110111111101121121222211212222111122112211222212212121121222121121112222112111112121111111111111111", "positions_angstrom": [[3.092, 1.121, 7.648], [10.008, 8.398, 11.684], [4.959, 6.603, 10.017], [4.57, 7.382, 11.417], [2.183, 6.984, 5.857], [3.866, 6.94, 7.898], [1.872, 2.431, 9.349], [10.335, 7.369, 10.431], [2.916, 0.791, 11.754], [9.058, 6.115, 8.566], [2.38, 9.85, 11.103], [5.565, 9.463, 7.49], [1.804, 0.98, 8.614], [0.417, 4.729, 9.74], [3.583, 2.873, 5.834], [0.832, 9.074, 6.496], [9.953, 2.242, 9.923], [8.568, 6.41, 7.056], [2.054, 10.195, 9.55], [7.041, 9.083, 8.051], [3.903, 4.361, 8.131], [10.288, 5.725, 14.574], [1.005, 6.893, 8.169], [4.42, 4.039, 6.617], [9.868, 6.897, 6.166], [5.829, 7.859, 12.326], [7.717, 10.161, 10.696], [9.535, 0.22, 5.487], [8.294, 2.97, 8.117], [1.048, 2.835, 11.735], [3.545, 8.674, 11.216], [8.001, 0.454, 6.02], [0.483, 0.132, 6.222], [3.167, 1.306, 6.043], [6.786, 10.088, 5.282], [8.024, 4.979, 6.433], [2.956, 5.015, 11.846], [7.128, 5.73, 11.682], [8.063, 4.449, 12.007], [7.524, 7.674, 7.298], [7.779, 2.079, 5.842], [0.487, 0.898, 7.669], [7.097, 9.036, 9.653], [9.57, 5.058, 12.13], [7.997, 10.326, 7.549], [5.934, 3.531, 6.824], [3.774, 6.914, 6.253], [8.417, 2.451, 9.63], [2.333, 2.193, 12.508], [1.015, 9.444, 11.848], [7.532, 3.424, 6.765], [3.936, 6.198, 12.36], [3.947, 5.738, 9.004], [5.308, 9.598, 5.893], [4.627, 8.132, 5.542], [0.841, 7.464, 6.645], [4.285, 0.281, 5.475], [7.681, 1.047, 9.803], [2.056, 1.772, 14.004], [9.245, 9.753, 11.051], [0.711, 3.19, 10.188], [4.343, 5.45, 5.789], [10.489, 6.254, 9.293], [7.171, 6.977, 12.719], [7.823, 3.485, 10.721], [1.576, 5.292, 12.594], [3.426, 3.467, 12.252], [2.917, 5.215, 10.212], [0.229, 7.498, 12.889], [1.712, 0.873, 5.411], [0.142, 5.89, 13.053], [7.642, 3.733, 13.383], [4.071, 2.121, 21.486], [6.719, 7.464, 18.277], [2.92, 0.36, 19.831], [9.271, 7.368, 23.44], [1.496, 7.395, 18.265], [10.568, 2.116, 23.068], [2.657, 7.369, 21.968], [5.32, 2.117, 23.07], [6.792, 9.117, 21.678], [6.85, 0.314, 18.28], [7.108, 6.352, 14.23], [9.32, 5.616, 21.483], [9.493, 9.097, 19.37], [9.271, 0.37, 23.44], [10.568, 5.616, 23.068], [10.569, 9.116, 23.069], [7.905, 0.367, 21.965], [1.684, 3.643, 18.04], [2.886, 7.382, 19.802], [4.362, 2.18, 19.318], [0.438, 1.881, 17.826], [9.32, 9.116, 21.483], [4.022, 7.37, 23.444], [6.995, 3.709, 17.706], [8.611, 4.242, 16.079], [4.021, 3.873, 23.444], [2.656, 3.87, 21.969], [4.205, 5.68, 19.268], [2.582, 5.592, 17.927], [1.212, 3.867, 23.491], [4.021, 0.37, 23.443], [9.271, 3.868, 23.441], [1.543, 5.619, 21.68], [8.184, 1.984, 17.808], [9.322, 2.117, 21.482], [6.465, 7.366, 23.488], [10.641, 3.958, 19.284], [6.793, 2.116, 21.68], [2.823, 9.072, 17.885], [5.319, 9.116, 23.07], [1.577, 0.264, 18.333], [5.433, 7.424, 19.794], [6.464, 0.366, 23.491], [10.413, 6.118, 17.532], [1.542, 2.117, 21.681], [1.543, 9.119, 21.68], [7.906, 3.867, 21.965], [8.165, 0.371, 19.833], [2.655, 0.368, 21.969], [9.34, 5.638, 19.327], [10.665, 7.343, 19.714], [7.905, 7.367, 21.965], [4.25, 9.132, 19.367], [2.985, 3.809, 19.789], [5.434, 0.397, 19.704], [4.071, 9.118, 21.485], [5.319, 5.616, 23.069], [6.792, 5.616, 21.678], [4.071, 5.62, 21.484], [6.07, 4.087, 15.89], [8.151, 7.409, 19.833], [1.213, 7.367, 23.492], [10.673, 0.312, 19.748], [5.693, 1.923, 17.674], [9.52, 2.119, 19.348], [5.43, 3.987, 19.086], [0.993, 3.934, 16.215], [1.213, 0.366, 23.492], [7.73, 5.667, 18.052], [6.464, 3.866, 23.49], [8.078, 9.119, 17.897], [5.594, 9.203, 17.812], [6.724, 0.044, 11.89], [4.143, 5.828, 15.507], [8.187, 3.795, 19.744], [1.579, 9.654, 14.348], [10.22, 2.056, 15.234], [8.414, 7.975, 12.444], [7.18, 10.017, 14.038], [4.554, 2.014, 15.397], [5.177, 6.309, 17.586], [0.365, 9.131, 17.814], [2.974, 2.014, 17.807], [5.201, 1.819, 10.595], [10.173, 5.078, 16.127], [7.384, 4.678, 14.847]]}, "run_times": ["melt and quench of 2 cells with the learned potential PET-MAD, 64 runs (158 atoms): 2,006 to 5,754 s each on 4 vCPUs (AMD EPYC, Intel Xeon).", "r²SCAN relaxation, 123 runs (158 atoms): 98 to 1,261 s each on 16 vCPUs (AMD EPYC, Intel Xeon).", "HSE06 single point, 4 runs (158 atoms): 378 to 661 s each on 16 vCPUs (AMD EPYC, Intel Xeon)."]}